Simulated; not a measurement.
{"formula": "Sc2Pd6Pt", "space_group": "Fmmm", "property": "relaxed structure and formation energy", "method": {"name": "r²SCAN", "program": "dft", "known_error": "On alloys and other crystals with few anions or none in our tests, it missed measured formation enthalpies by 0.05 eV per atom and volumes by 1.5% on average. Its competing phases and elements may have used any of our builds. Put on one zero, their energies agreed within 0.13 meV per atom in nine of ten, but about one magnetic run in fifty ended in another state."}, "notes": ["A learned potential took the relaxation's first steps, and DFT finished it. No distortion of lower symmetry was looked for, except any that an order of spins or orbitals brings, so the crystal may be unstable against one.", "The values with spin–orbit coupling rest on a further run, with no atom moved. All the others leave it out.", "The hull is built from a list of measured and predicted phases of these elements, in the same method. Most of those were relaxed by a learned potential and then loosely by DFT, which in a few left the potential's cell as it was.", "In our tests the cohesive energies of 22 transition metals missed by 0.4 eV per atom on average, and a compound carries its elements' errors in proportion.", "The states at the Fermi level are averaged over about 0.1 eV.", "A label such as Pd1 counts that element's sites, in the structure's order.", "The formation energy is relative to hcp Sc (ferromagnetic in r²SCAN, unlike the real metal; the moments lower that metal by about 40 meV per Sc atom), fcc Pd (ferromagnetic in r²SCAN, unlike the real metal; the moments lower that metal by about 10 meV per Pd atom) and fcc Pt.", "Our list of phases has no other structure of this formula, so none was compared."], "structure": {"cell": {"a": 4.041, "b": 11.519, "c": 12.24}, "sites": [["Sc", "8i", 0, 0, 0.3505], ["Pd", "8h", 0, 0.3291, 0], ["Pd", "16m", 0, 0.1626, 0.1704], ["Pt", "4a", 0, 0, 0]], "relaxed_in": "r²SCAN", "before_relaxation": {"source": "a calculated one from the Alexandria database", "space_group": "Fmmm", "cell": {"a": 4.062, "b": 11.689, "c": 12.304}, "sites": [["Sc", "8i", 0, 0, 0.3503], ["Pd", "8h", 0, 0.3294, 0], ["Pd", "16m", 0, 0.1626, 0.1702], ["Pt", "4a", 0, 0, 0]]}}, "values": {"formation_energy_eV_per_atom": -0.743, "energy_above_hull_meV_per_atom": 78, "cohesive_energy_eV_per_atom": 5.0, "band_gap_eV": 0.0, "states_at_fermi_level_per_eV_per_atom": 0.43, "unenhanced_sommerfeld_coefficient_mJ_per_K2_per_mol_of_atoms": 1.01, "density_g_per_cm3": 10.77, "volume_Å3_per_atom": 15.83, "magnetic_order": "none", "formation_energy_with_spin_orbit_eV_per_atom": -0.733, "band_gap_with_spin_orbit_eV": 0.0, "states_at_fermi_level_with_spin_orbit_per_eV_per_atom": 0.43, "dimensions_of_bonding": 3, "is_polar": false, "nearest_neighbours_Å": {"Sc–Pd": 2.69, "Sc–Pt": 2.73}, "neighbours": {"Sc": "8 Pd (2 at 2.69, 4 at 2.77 and 2 at 2.89 Å), 2 Pt at 2.73 Å and 2 Sc at 3.18 Å", "Pd1": "2 Sc at 2.69 Å, 8 Pd (2 at 2.72, 2 at 2.83 and 4 at 2.91 Å) and 2 Pt at 2.82 Å [cuboctahedron]", "Pd2": "3 Sc (2 at 2.77 and 1 at 2.89 Å), 8 Pd at 2.80 to 2.91 Å and 1 Pt at 2.80 Å [cuboctahedron]", "Pt": "4 Sc at 2.73 Å and 8 Pd (4 at 2.80 and 4 at 2.82 Å) [cuboctahedron]"}, "lowest_mixture_of_other_formulas": [{"formula": "ScPd2Pt", "space_group": "P4/mmm", "share_of_atoms": 0.444, "formation_energy_eV_per_atom": -0.959, "structure_is_by_analogy": true}, {"formula": "ScPd5", "space_group": "Cmmm", "share_of_atoms": 0.333, "formation_energy_eV_per_atom": -0.607, "structure_is_from": "OQMD"}, {"formula": "ScPd3", "space_group": "Pm-3m", "share_of_atoms": 0.222, "formation_energy_eV_per_atom": -0.867, "structure_is_from": "the Materials Project"}], "energy_above_that_mixture_meV_per_atom": 78}, "notes_on_the_results": {"notes": ["No lower state came from starting with parallel spins."]}, "run_times": {"relaxation_and_ground_state": ["The learned potential PET-MAD, first guess at the structure, which DFT may not use (9 atoms): 10 s on 4 vCPUs (AMD EPYC).", "r²SCAN single point, 5 runs (9 atoms): from 9 s (225 k-points, light settings) to 22 s (648 k-points) on 4 vCPUs (AMD EPYC), summing to 70 s.", "r²SCAN relaxation (9 atoms, 324 k-points, 5 steps): 12 s on 16 vCPUs (AMD EPYC).", "r²SCAN single point with band energies (9 atoms, 375 k-points, bands at 259 k-points): 11 s on 16 vCPUs (AMD EPYC).", "r²SCAN single point with density of states (9 atoms, 192 k-points, 1,536-point k-mesh for the density of states): 8 s on 16 vCPUs (AMD EPYC).", "r²SCAN+SOC single point with density of states (9 atoms, 192 k-points, 1,536-point k-mesh for the density of states): 42 s on 16 vCPUs (AMD EPYC).", "Together these used 25 vCPU-minutes."]}}